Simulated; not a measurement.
{"formula": "Y2Te2Se", "space_group": "Ibam", "property": "relaxed structure and formation energy", "method": {"name": "r²SCAN+rVV10", "program": "dft"}, "notes": ["A learned potential took the relaxation's first steps, and DFT finished it. No distortion of lower symmetry was looked for, except any that an order of spins or orbitals brings, so the crystal may be unstable against one.", "The hull is built from a list of measured and predicted phases of these elements, in the same method. Most of those were relaxed by a learned potential and then loosely by DFT, which in a few left the potential's cell as it was.", "In our tests the cohesive energies of 22 transition metals missed by 0.4 eV per atom on average, and a compound carries its elements' errors in proportion.", "The formation energy is relative to hcp Y (ferromagnetic in r²SCAN+rVV10, unlike the real metal; the moments lower that metal by about 40 meV per Y atom), trigonal Te and trigonal Se.", "Our list of phases has no other structure of this formula, so none was compared."], "caution": "Some of these results are doubtful; see the notes after them.", "values": {"formation_energy_eV_per_atom": -1.766, "energy_above_hull_meV_per_atom": 88, "cohesive_energy_eV_per_atom": 5.05, "band_gap_eV": 0.07, "gap_is_direct": false, "least_direct_gap_eV": 0.39, "density_g_per_cm3": 5.58, "volume_Å3_per_atom": 30.49, "magnetic_order": "none", "formation_energy_with_spin_orbit_eV_per_atom": -1.759, "band_gap_with_spin_orbit_eV": 0.0, "states_at_fermi_level_with_spin_orbit_per_eV_per_atom": 0.007, "dimensions_of_bonding": 3, "is_polar": false, "nearest_neighbours_Å": {"Y–Se": 2.82, "Y–Te": 3.03}, "neighbours": {"Y": "2 Se at 2.82 Å and 5 Te at 3.03 to 3.47 Å [distorted YSe₂Te₅ pentagonal bipyramid]", "Te": "5 Y at 3.03 to 3.47 Å", "Se": "4 Y at 2.82 Å"}, "lowest_mixture_of_other_formulas": [{"formula": "Y2Te3", "space_group": "Fddd", "share_of_atoms": 0.667, "formation_energy_eV_per_atom": -1.685, "structure_is_from": "the Materials Project"}, {"formula": "Y2Se3", "space_group": "Fddd", "share_of_atoms": 0.333, "formation_energy_eV_per_atom": -2.192, "structure_is_from": "the Materials Project"}], "energy_above_that_mixture_meV_per_atom": 88}, "structure": {"cell": {"a": 8.115, "b": 11.53, "c": 6.517}, "sites": [["Y", "8j", 0.2433, 0.1024, 0], ["Te", "8j", 0.126, 0.3519, 0], ["Se", "4a", 0, 0, 0.25]], "relaxed_in": "r²SCAN+rVV10", "before_relaxation": {"source": "a calculated one from the Alexandria database", "space_group": "Ibam", "cell": {"a": 8.194, "b": 11.599, "c": 6.535}, "sites": [["Y", "8j", 0.2432, 0.1025, 0], ["Te", "8j", 0.1249, 0.3526, 0], ["Se", "4a", 0, 0, 0.25]]}}, "notes_on_the_results": {"notes": ["The values with spin–orbit coupling rest on a further run, with no atom moved. All the others leave it out. The states at the Fermi level that it has with the coupling are averaged over about 0.1 eV, and the mesh of k-points doesn't resolve so few.", "With a gap as narrow as this crystal's, r²SCAN+rVV10 can put the wrong valley lowest, as it does in Ge.", "Through its 5 Te and 2 Se, Y shares faces with 2 Y, edges with 6 Y, and corners with 8 Y.", "No lower state came from starting with parallel spins.", "The band gap is indirect, from Γ to the zone-boundary point k = (0, 1, 0). The least direct gap lies at the zone-boundary point k = (0, 1, 0). Here k is in the reciprocal axes of the conventional cell.", "With spin–orbit coupling any gap is at most 0.01 eV.", "In r²SCAN+rVV10, a gap as narrow as this crystal's is often half the real one, or less."], "on_the_method": {"known_error": "On compounds with a large volume per atom in our tests, it missed measured formation enthalpies by 0.06 eV per atom and volumes by 1.7% on average. Its competing phases and elements may have used any of our builds. Put on one zero, their energies agreed within 0.13 meV per atom in nine of ten, but about one magnetic run in fifty ended in another state."}}, "run_times": {"relaxation_and_ground_state": ["The learned potential PET-MAD, first guess at the structure, which DFT may not use (10 atoms): 14 s on 4 vCPUs (AMD EPYC).", "r²SCAN+rVV10 single point, 3 runs (10 atoms): from 13 s (128 k-points, light settings) to 16 s (32 k-points, spin-polarised) on 4 vCPUs, summing to 44 s.", "r²SCAN+rVV10 single point, 3 runs (10 atoms): from 6 s (128 k-points, spin-polarised, light settings) to 10 s (360 k-points) on 16 vCPUs (AMD EPYC), summing to 24 s.", "r²SCAN+rVV10 relaxation, 2 runs (10 atoms): 9 s (72 k-points, 5 steps) and 9 s (144 k-points, 2 steps) on 16 vCPUs (AMD EPYC).", "r²SCAN+rVV10 single point with band energies (10 atoms, 144 k-points, bands at 131 k-points): 15 s on 16 vCPUs (AMD EPYC).", "r²SCAN+rVV10 single point with band energies (10 atoms, 144 k-points, bands at 8 k-points): 18 s on 4 vCPUs (AMD EPYC).", "r²SCAN+rVV10+SOC single point with band energies (10 atoms, 96 k-points, bands at 10 k-points): 15 s on 16 vCPUs (AMD EPYC).", "r²SCAN+rVV10+SOC single point with density of states (10 atoms, 75 k-points, 600-point k-mesh for the density of states): 2.1 min on 16 vCPUs (AMD EPYC).", "Together these used 58 vCPU-minutes."]}}